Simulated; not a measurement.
{"formula": "ZrMn6Fe6", "space_group": "Cm", "property": "magnetic ground state among collinear orders", "method": {"name": "r²SCAN", "program": "dft", "known_error": "On metals of V to Ni other than oxides and halides in our tests, it told rightly whether a magnet has a net moment or is an antiferromagnet in 82 of 96, made strong magnets' net moments 14% too large on average, and gave moments to 13 of 22 that have no magnetic order. Its competing phases and elements may have used any of our builds. Put on one zero, their energies agreed within 0.13 meV per atom in nine of ten, but about one magnetic run in fifty ended in another state."}, "notes": ["The moments are spins alone, and a site's is that within a sphere whose radius is about 0.4 of its atom's shortest bond.", "A label such as Mn1 counts that element's sites, in the structure's order.", "Moments that are too large can reverse the polarisation's sign, as they do in iron.", "r²SCAN puts the magnetic metals Cr, Fe and Co too low in energy beside many of their compounds, so one that has been made can seem unstable, most of all where that element is among its competing phases.", "In our tests r²SCAN made most magnetic metals' net moments too large, a few by over half. A weak moment can be several times too large, and even a large one may not be real.", "r²SCAN's large moments on Mn made several metals' volumes over 5% too large in our tests."], "caution": "Some of these results are doubtful; see the notes after them.", "values": {"magnetic_order": "ferrimagnetic", "kind_of_order_is_decided_in_this_method": true, "net_moment_μB_per_formula_unit": 19.48, "magnetisation_T": 1.28, "site_moments_μB": {"Zr": -0.63, "Mn1": -3.64, "Mn2": 3.42, "Mn5": 3.2, "Mn4": 3.25, "Mn6": 3.42, "Mn3": -3.64, "Fe1": 2.83, "Fe2": 2.77, "Fe3": 2.43, "Fe4": 2.43}, "spin_polarisation_at_fermi_level_percent": -8, "list_of_orders": [{"order": "the ground state's order (spins opposed in none of the Fe–Fe pairs at 2.46 Å, none of the Fe–Mn pairs at 2.54 Å, none at 2.58 Å, half at 2.62 Å and half at 2.63 Å)", "energy_meV_per_magnetic_atom": -81}, {"order": "spins opposed in none of the Fe–Fe pairs at 2.46 Å, none of the Fe–Mn pairs at 2.54 Å, none at 2.58 Å, half at 2.62 Å and all at 2.63 Å", "energy_meV_per_magnetic_atom": -50}, {"order": "spins opposed in none of the Fe–Fe pairs at 2.46 Å, none of the Fe–Mn pairs at 2.54 Å, none at 2.58 Å, all at 2.62 Å and half at 2.63 Å", "energy_meV_per_magnetic_atom": -49}, {"order": "parallel spins on Mn and Fe with Zr opposed", "energy_meV_per_magnetic_atom": 0}, {"order": "spins opposed in all of the Fe–Fe pairs at 2.46 Å, half of the Fe–Mn pairs at 2.54 Å, half at 2.58 Å, half at 2.62 Å and half at 2.63 Å (0.9 to 2.7 μB on Fe)", "energy_meV_per_magnetic_atom": 50}, {"order": "Fe opposed to Mn (spins opposed in none of the Fe–Fe pairs at 2.46 Å, all of the Fe–Mn pairs at 2.54 Å, all at 2.58 Å, all at 2.62 Å and all at 2.63 Å)", "energy_meV_per_magnetic_atom": 65}]}, "structure": {"cell": {"a": 12.17, "b": 4.795, "c": 8.518, "beta": 134.39}, "sites": [["Zr", "2a", 0, 0, 0], ["Mn", "2a", 0.0159, 0, 0.3801], ["Mn", "2a", 0.0172, 0, 0.6688], ["Mn", "2a", 0.366, 0, 0.3833], ["Mn", "2a", 0.5151, 0, 0.2359], ["Mn", "2a", 0.5159, 0, 0.8232], ["Mn", "2a", 0.6505, 0, 0.6677], ["Fe", "2a", 0.2978, 0, 0.8148], ["Fe", "2a", 0.7273, 0, 0.2433], ["Fe", "4b", 0.2617, 0.2503, 0.0249], ["Fe", "4b", 0.2654, 0.2553, 0.5313]], "relaxed_in": "r²SCAN", "starting_structure": "a calculated one from the Alexandria database"}, "ground_state": {"method": "r²SCAN", "program": "dft", "energy_above_hull_meV_per_atom": 71}, "notes_on_the_results": {"notes": ["By their coarse meshes of k-points, the list's energies can be several meV off.", "The polarisation is averaged over about 0.1 eV, and is negative since it favours the minority spin.", "The crystal's relaxation began in space group Immm with 13 atoms in the primitive cell, and didn't keep that symmetry.", "Spins are parallel out to 2.40 Å, and opposed in all of the Mn1–Mn2 pairs at 2.45 Å and in none of the Fe2–Fe4 pairs at 2.45 Å.", "This is the lowest state found from 73 collinear starts. The list's distances and energies, per Mn or Fe atom, are from rougher runs with fewer k-points, on the structure relaxed from parallel spins. With the two compared states relaxed and with the full k-points, this state lies 116 meV per Mn or Fe atom below the state whose large Mn and Fe spins are parallel. The list leaves out further states, from −47 up."]}}